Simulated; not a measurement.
{"formula": "Fe2NiPt3", "space_group": "P4/mmm", "property": "Bader charges", "method": {"name": "r²SCAN, with Bader's analysis of the density", "program": "our DFT code", "known_error": "In our tests on over 100 crystals, our DFT code's and VASP's mean charges of an element differed by 0.01 e in the median, and by about 0.3 e at most, in perchlorates, where our DFT code's match a calculation with all the electrons."}, "notes": ["Sites are numbered by element in the order of the structure's list, and are given only where an element's atoms differ by 0.05 e or more.", "A Bader charge is not an oxidation state: in a salt it's usually smaller, and in an alloy it also counts how the atoms share the space.", "Our own script averages the atoms' charges, and gives any maximum of the density on a bond between two like atoms of a non-metal or metalloid to those atoms.", "Electrons between the atoms, as in an electride, count as an atom's unless the density has a maximum there.", "The values leave out spin–orbit coupling.", "The remaining notes are on the crystal's structure and ground state.", "r²SCAN puts the magnetic metals Cr, Fe and Co too low in energy beside many of their compounds, so one that has been made can seem unstable, most of all where that element is among its competing phases.", "r²SCAN can give a metal moments that are too large, or that the real one lacks, and can choose the wrong order."], "caution": "The crystal's structure or ground state is in some doubt; see the notes after the results.", "values": {"mean_charges_e": {"Fe": 0.78, "Ni": 0.39, "Pt": -0.65}, "charges_of_unlike_sites_e": {"Pt1": -0.77, "Pt2": -0.6}, "mean_basin_volumes_Å3": {"Fe": 10.0, "Ni": 10.2, "Pt": 17.3}}, "structure": {"cell": {"a": 2.718, "c": 11.081}, "sites": [["Fe", "2g", 0, 0, 0.331], ["Ni", "1a", 0, 0, 0], ["Pt", "1d", 0.5, 0.5, 0.5], ["Pt", "2h", 0.5, 0.5, 0.1631]], "relaxed_in": "r²SCAN", "starting_structure": "a calculated one from the Alexandria database"}, "ground_state": {"method": "r²SCAN", "program": "our DFT code", "energy_above_hull_meV_per_atom": 51, "magnetic_order": "ferromagnetic"}, "notes_on_the_results": {"notes": ["The remaining notes are on the crystal's structure and ground state.", "Another structure of this formula, one from Alexandria in space group Cmmm, lies 43 meV per atom below the crystal."]}, "run_times": {"this_property": ["Our DFT code, r²SCAN single point with Bader charges (6 atoms, 1,296 k-points, spin-polarised): 2.6 min on 4 vCPUs (Intel Xeon)."]}}